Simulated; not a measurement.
{"formula": "Ti2W", "space_group": "P2_1/m", "property": "orbital make-up of the electronic states", "method": {"name": "r²SCAN, with Löwdin's projections of the states", "program": "our DFT code", "known_error": "In our tests on 61 crystals, our DFT code and VASP agreed within 0.05 eV on a centre and 1 point on a share nine times in ten, but another choice of orbitals often changes a share by 10 to 60% of itself, and typically moves a centre by 0.1 eV, or by 0.3 for an early metal's d and 0.7 for a metal's p."}, "notes": ["Our DFT code projects the states on free atoms' orbitals, made orthogonal by Löwdin's method, and our own script averages over energy, so counts and shares are approximate.", "A shell's centre is the mean energy of the middle 80% of its filled states, over all its element's atoms, and its marks are the means around their 10% and 90% points. Its count includes its share of the bonds, so a formally empty shell has one too.", "Energies are from the Fermi level, and states are counted down to −17 eV. A shell may have gaps between its marks, so its centre is a mean and needn't be a level. Weight in a distant band can pull a mark far out, and the centre too.", "Densities of states are of both spins, and are converged to about 5%, except beside narrow peaks and in dips. Those at the Fermi level are averaged over about 0.1 eV, so beside a steep edge they take in its tail.", "The rest of the states lies in shells that aren't named, such as most elements' outer s, or in no orbital, as between the atoms. Most metals' empty p shells aren't projected on, so their neighbours' counts and shares take in part of that weight.", "These states are calculated without spin–orbit coupling, which would split W 5d.", "The remaining notes are on the crystal's structure and ground state.", "r²SCAN can give a metal moments that are too large, or that the real one lacks, and can choose the wrong order."], "caution": "The crystal's structure or ground state is in some doubt; see the notes after the results.", "values": {"filled_shells": {"Ti 3d": {"electrons_per_atom": 2.9, "centre_eV": -1.26, "lower_mark_eV": -3.1, "upper_mark_eV": -0.2}, "W 5d": {"electrons_per_atom": 5.1, "centre_eV": -2.06, "lower_mark_eV": -3.7, "upper_mark_eV": -0.6}}, "states_at_the_fermi_level_per_eV_per_atom": 1.19, "mean_states_per_eV_per_atom_in_ranges_from_the_fermi_level": {"−1.5 to 0 eV": 1.38, "−0.3 to 0 eV": 1.3, "0 to 0.3 eV": 1.22, "0 to 1.5 eV": 0.86}, "shares_at_the_fermi_level_percent": {"Ti 3d": 67, "W 5d": 17, "the rest": 16}, "states_at_the_fermi_level_per_eV_per_atom_of_its_element": {"Ti 3d": 1.19, "W 5d": 0.62}}, "structure": {"cell": {"a": 8.394, "b": 4.495, "c": 11.184, "beta": 110.16}, "sites": [["Ti", "2e", 0.0631, 0.25, 0.3412], ["Ti", "2e", 0.0899, 0.25, 0.5965], ["Ti", "2e", 0.0949, 0.25, 0.8497], ["Ti", "2e", 0.0998, 0.25, 0.1139], ["Ti", "2e", 0.4055, 0.25, 0.516], ["Ti", "2e", 0.4302, 0.25, 0.0302], ["Ti", "2e", 0.7424, 0.25, 0.6856], ["Ti", "2e", 0.7518, 0.25, 0.9475], ["W", "2e", 0.4252, 0.25, 0.2757], ["W", "2e", 0.4229, 0.25, 0.7728], ["W", "2e", 0.7441, 0.25, 0.1934], ["W", "2e", 0.7459, 0.25, 0.4354]], "relaxed_in": "r²SCAN", "starting_structure": "a calculated one from the Open Quantum Materials Database"}, "ground_state": {"method": "r²SCAN", "program": "our DFT code", "energy_above_hull_meV_per_atom": 77, "magnetic_order": "ferromagnetic", "kind_of_order_is_decided_in_this_method": false}, "notes_on_the_results": {"notes": ["Within 1.5 eV of the Fermi level the density of states, per eV and atom and averaged over about 0.1 eV, is highest (1.65) at −0.55 eV. It stays above half of that from −2.63 to +0.83 eV, which reaches beyond those 1.5 eV. Within 1.5 eV of the Fermi level it is lowest (0.42) at +1.25 eV.", "The remaining notes are on the crystal's structure and ground state.", "Another structure of this formula, one from Alexandria in space group P-3m1, lies 31 meV per atom below the crystal.", "The magnetic order is undecided, since the lowest states are too close to rank with confidence."]}, "run_times": {"this_property": ["Our DFT code, r²SCAN single point with density of states (24 atoms, 160 k-points, 945-point k-mesh for the density of states, spin-polarised): 6.7 min on 16 vCPUs (Intel Xeon)."]}}